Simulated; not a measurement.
{"formula": "MnCoRuSn", "space_group": "F-43m", "property": "band gap", "method": {"name": "HSE06, without phonons or spin–orbit coupling", "program": "dft", "known_error": "In our tests HSE06 closed several narrow gaps, of up to 0.3 eV, and an optical one of 0.75 eV. A zero can also be false where the real crystal has a lower symmetry."}, "notes": ["The remaining notes are on the crystal's structure and ground state.", "r²SCAN puts the magnetic metals Cr, Fe and Co too low in energy beside many of their compounds, so one that has been made can seem unstable, most of all where that element is among its competing phases.", "r²SCAN can give a metal moments that are too large, or that the real one lacks, and can choose the wrong order."], "caution": "The crystal's structure or ground state is in some doubt; see the notes after the results.", "values": {"band_gap_eV": 0.0}, "structure": {"cell": {"a": 6.145}, "sites": [["Mn", "4a", 0, 0, 0], ["Co", "4c", 0.25, 0.25, 0.25], ["Ru", "4d", 0.75, 0.75, 0.75], ["Sn", "4b", 0.5, 0.5, 0.5]], "relaxed_in": "r²SCAN", "starting_structure": "a calculated one from the Open Quantum Materials Database"}, "ground_state": {"method": "r²SCAN", "program": "dft", "energy_above_hull_meV_per_atom": 39, "band_gap_eV": 0.0, "band_gap_with_spin_orbit_eV": 0.0, "magnetic_order": "antiferromagnetic"}, "notes_on_the_results": {"notes": ["The remaining notes are on the crystal's structure and ground state.", "In its magnetic order, a distortion shifts atoms by up to 0.04 Å, which is averaged out in the structure that is given."]}, "run_times": {"this_property": ["HSE06 single point with band energies (8 atoms, 108 k-points, bands at 4 k-points, spin-polarised): 48 s on 16 vCPUs (AMD EPYC).", "HSE06 single point (8 atoms, 108 k-points, spin-polarised): 30 s on 16 vCPUs (AMD EPYC).", "Together these used 21 vCPU-minutes."]}}